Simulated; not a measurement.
{"formula": "Sr3BiN", "space_group": "P6_3/mmc", "property": "effective masses", "method": {"name": "r²SCAN+rVV10 without spin–orbit coupling or phonons, as the bare bands' conductivity masses, averaged over each edge's carriers at 300 K", "program": "The DFT code and BoltzTraP2 26.3.1", "known_error": "Without spin–orbit coupling, masses in compounds of Tl, Pb, Bi, Po or At can be far off, and in our tests on two lead chalcogenides were about four times the measured ones or more."}, "notes": ["A carrier's mass is the harmonic mean over directions.", "The distance to the next band is the least at one k-point, among the states within 0.1 eV of the edge.", "Spin–orbit coupling on its heavy atoms can change the masses markedly.", "The remaining notes are on the crystal's structure and ground state.", "Without spin–orbit coupling, the gap in r²SCAN+rVV10 of a compound of Pb, Bi or Po can be far wider than the real one, as it is in PbTe and Bi₂Te₃.", "With spin–orbit coupling a gap in r²SCAN+rVV10 is usually too narrow, so it needn't be nearer the real one than the gap without."], "values": {"electron_mass_mₑ": 0.12, "electron_masses_by_direction_mₑ": {"in the ab plane": 0.16, "along c": 0.083}, "electron_density_of_states_mass_mₑ": 0.12, "effective_density_of_conduction_states_at_300_K_per_cm3": 9.8e+17, "conduction_bottom_at": "Γ", "distance_to_the_next_conduction_band_eV": 0.69, "hole_mass_mₑ": 0.23, "hole_masses_by_direction_mₑ": {"in the ab plane": 0.55, "along c": 0.11}, "hole_density_of_states_mass_mₑ": 0.28, "effective_density_of_valence_states_at_300_K_per_cm3": 3.7e+18, "valence_top_at": "Γ", "distance_to_the_next_valence_band_eV": 0.31}, "structure": {"cell": {"a": 7.279, "c": 6.34}, "sites": [["Sr", "6h", 0.8455, 0.691, 0.25], ["Bi", "2c", "1/3", "2/3", 0.25], ["N", "2a", 0, 0, 0]], "relaxed_in": "r²SCAN+rVV10", "starting_structure": "a calculated one from the Alexandria database"}, "ground_state": {"method": "r²SCAN+rVV10", "program": "dft", "energy_above_hull_meV_per_atom": 19, "magnetic_order": "none"}, "notes_on_the_results": {"notes": ["The remaining notes are on the crystal's structure and ground state.", "The crystal lies 19 meV per atom above another structure of this formula, one from the Materials Project in space group Pm-3m."]}, "run_times": {"this_property": ["r²SCAN+rVV10 single point with band energies, 2 runs (10 atoms, 5×5×5 k-mesh): 16 s (bands at 28 k-points) and 16 s (bands at 35 k-points) on 4 vCPUs (AMD EPYC).", "r²SCAN+rVV10 single point with band energies, 4 runs (10 atoms, 5×5×5 k-mesh): from 8 s (bands at 68 k-points) to 13 s (bands at 320 k-points) on 16 vCPUs (AMD EPYC), summing to 41 s.", "BoltzTraP2, band interpolation and Boltzmann transport (10 atoms, 4 bands, 152 irreducible k-points): 7 s on 4 vCPUs (AMD EPYC).", "Together these used 14 vCPU-minutes."]}}